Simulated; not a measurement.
{"material": "amorphous Al₆₇B₃₃ oxide", "family": "silicate glasses and oxynitrides", "design": {"base": "Al", "second": "B", "second_percent": 33, "third": null, "third_percent": 0, "fourth": null, "fourth_percent": 0, "nitrogen": 0}, "nominal_atomic_percent": {"Al": 26.8, "B": 13.2, "O": 60.0}, "method": "One cell of this glass, which learned potentials quenched from the melt and DFT then relaxed. One cell's values scatter about the glass's. Springs kept the hot anions from pairing. So fast a quench leaves more disorder than a real glass has, and the composition may really crystallise or unmix. VASP then calculated the cells in r²SCAN+rVV10 at one k-point, without spin. A cell counts as relaxed if no force is over 0.15 eV/Å. A learned potential proposes how the ions follow a strain or a field, and directions in which it slides are pinned. That can leave one cell's modulus a fifth too high. The moduli are Voigt's averages, an upper bound. Neighbours are counted within 1.32 times the cation's usual distance to its three nearest anions, and their means are over the cations. The mean bond length averages each kind of bond's median. The formation energy is from the elements' crystals and molecules, whose runs had their own cutoff and k-meshes, with no correction. The electrons' responses are plain r²SCAN's. The spectrum is of independent electrons on a finer mesh, with the empty bands raised by HSE06's shift. Tauc's line is fitted where α is 30,000 to 200,000 per cm, and no gap is given where it ends well below the cells' lowest transitions. The index is at 633 nm, from ε∞ in a finite field, with that spectrum's dispersion.", "check_against_measurements": {"summary": "Against measurements on dense films and bulk glasses of oxides and oxynitrides, this method's mean error, and its root-mean-square error in a change, were: density 1% low and 5% (45 cases); Young's modulus 18% low and 21% (29 cases); index 1% high and 3% (34 cases); dielectric constant κ 3% low and 37% (76 cases); Tauc gap 13% low and 23% (31 cases, and 1 with no value). Over amorphous materials of all sorts, they were 1% high and 2% for 50 bond lengths, and 1% high and 13% for 53 coordination numbers. No formation energy or thermal conductivity was compared.", "properties": {"density": {"bar": "met", "least_change_taken_as_resolved": "12%"}, "Young's modulus": {"bar": "missed, with an error in a change of 21% (23% among films), against a bar of 11% and 64% for predicting no change", "least_change_taken_as_resolved": "26%"}, "refractive index": {"bar": "missed, with an error in a change of 4.1% among films, against a bar of 3.5% and 19% for predicting no change", "least_change_taken_as_resolved": "7%"}, "dielectric constant κ": {"bar": "missed, with an error in a change of 37% (45% among films), against a bar of 15% and 90% for predicting no change", "least_change_taken_as_resolved": "57%"}, "Tauc gap": {"bar": "missed, with an error in a change of 23%, against a bar of 9% and 39% for predicting no change", "least_change_taken_as_resolved": "26%"}, "mean bond length": {"bar": "missed, with an error in a change of 2.7% among films, against a bar of 2% and 22% for predicting no change", "least_change_taken_as_resolved": "4%"}, "mean coordination number": {"bar": "missed, with an error in a change of 13% (15% among films), against a bar of 10% and 69% for predicting no change", "least_change_taken_as_resolved": "17%"}}}, "atoms_in_the_cell": {"Al": 27, "B": 13, "O": 60}, "density_g_per_cm3": 2.926, "youngs_modulus_gpa": 120.824, "mean_coordination": 4.1, "mean_bond_length_angstrom": 1.699, "formation_energy_ev_per_atom": -2.992, "bulk_modulus_gpa": 91.21, "shear_modulus_gpa": 47.226, "failures": [], "structure_from_the_learned_potential": {"cubic_cell_side_angstrom": 10.139, "positions_angstrom": {"Al": [[5.573, 9.753, 3.536], [1.1, 8.257, 5.611], [9.258, 0.402, 0.405], [2.253, 9.358, 0.385], [3.274, 6.324, 1.231], [7.8, 1.336, 2.615], [1.911, 6.723, 8.805], [5.099, 5.732, 7.401], [1.186, 5.308, 4.334], [7.418, 3.091, 7.621], [2.785, 0.71, 6.967], [2.24, 4.857, 6.653], [1.13, 2.265, 9.14], [4.239, 5.646, 4.24], [4.073, 8.204, 5.805], [2.81, 8.598, 3.167], [8.794, 3.586, 3.752], [10.113, 9.734, 8.177], [4.939, 2.603, 3.319], [3.123, 1.689, 1.396], [6.482, 4.75, 5.344], [8.642, 3.436, 0.437], [3.424, 3.725, 9.061], [8.791, 6.504, 5.455], [6.855, 9.299, 8.851], [0.69, 0.313, 3.068], [7.814, 6.419, 8.652]], "B": [[4.072, 8.481, 8.459], [5.902, 7.249, 9.818], [5.699, 5.832, 1.9], [7.039, 7.538, 3.369], [0.172, 3.765, 7.078], [6.732, 9.324, 5.947], [6.793, 1.53, 9.881], [9.833, 5.571, 10.067], [4.255, 0.824, 8.954], [2.4, 1.868, 4.366], [5.344, 3.734, 0.816], [0.745, 4.843, 2.101], [7.74, 1.288, 5.416]], "O": [[3.176, 2.302, 3.248], [6.055, 6.201, 8.797], [2.75, 8.272, 9.105], [9.271, 0.36, 2.235], [8.479, 6.355, 7.116], [0.1, 4.629, 0.913], [10.098, 8.799, 6.769], [7.136, 1.859, 6.455], [5.219, 8.451, 9.357], [2.607, 9.193, 6.066], [7.335, 2.724, 9.423], [5.0, 3.881, 9.698], [8.155, 4.825, 4.798], [8.576, 5.107, 9.696], [6.233, 4.569, 1.435], [5.353, 3.969, 4.276], [3.723, 4.616, 7.524], [8.402, 1.973, 4.376], [8.498, 10.112, 8.927], [4.804, 2.651, 1.529], [4.279, 7.494, 7.405], [7.354, 7.769, 9.794], [6.411, 4.379, 7.059], [3.012, 1.762, 5.564], [6.145, 1.291, 3.353], [1.751, 6.475, 7.106], [0.327, 6.727, 4.866], [7.652, 10.082, 5.217], [6.685, 8.705, 2.757], [0.212, 4.259, 3.247], [0.528, 9.532, 9.921], [9.802, 2.117, 10.118], [2.775, 4.941, 4.932], [6.857, 8.878, 7.174], [5.252, 6.772, 0.859], [6.547, 6.318, 2.938], [5.872, 0.834, 9.137], [3.953, 9.874, 3.066], [0.612, 4.268, 5.886], [7.794, 7.53, 4.494], [1.816, 0.46, 1.708], [3.517, 7.393, 4.303], [1.204, 0.937, 7.926], [2.356, 2.825, 0.166], [2.82, 5.566, 9.829], [0.297, 6.618, 9.578], [5.34, 6.11, 5.608], [9.13, 3.339, 7.461], [2.654, 7.977, 1.517], [1.209, 8.965, 3.864], [5.493, 9.182, 5.269], [8.265, 3.052, 2.141], [3.683, 1.949, 8.265], [3.631, 0.477, 0.079], [4.301, 5.547, 2.47], [1.085, 1.614, 4.144], [1.754, 5.653, 2.398], [1.259, 3.712, 8.017], [4.066, 9.891, 7.96], [7.371, 0.956, 0.846]]}}, "structure_relaxed_by_dft": {"cubic_cell_side_angstrom": 10.125, "positions_angstrom": {"Al": [[5.568, 9.742, 3.532], [1.103, 8.245, 5.607], [9.236, 0.396, 0.412], [2.248, 9.352, 0.391], [3.277, 6.321, 1.224], [7.793, 1.333, 2.622], [1.905, 6.724, 8.784], [5.092, 5.729, 7.388], [1.194, 5.304, 4.315], [7.403, 3.084, 7.619], [2.781, 0.718, 6.954], [2.235, 4.844, 6.639], [1.123, 2.258, 9.136], [4.235, 5.628, 4.231], [4.07, 8.191, 5.794], [2.803, 8.586, 3.169], [8.805, 3.571, 3.758], [10.1, 9.722, 8.168], [4.931, 2.594, 3.319], [3.111, 1.7, 1.396], [6.483, 4.742, 5.335], [8.624, 3.436, 0.445], [3.399, 3.735, 9.047], [8.792, 6.496, 5.448], [6.85, 9.29, 8.829], [0.68, 0.312, 3.07], [7.804, 6.411, 8.634]], "B": [[4.064, 8.475, 8.445], [5.895, 7.246, 9.805], [5.698, 5.819, 1.897], [7.036, 7.532, 3.37], [0.166, 3.748, 7.068], [6.742, 9.282, 5.931], [6.777, 1.53, 9.877], [9.821, 5.565, 10.039], [4.246, 0.832, 8.94], [2.38, 1.886, 4.364], [5.34, 3.726, 0.808], [0.758, 4.832, 2.082], [7.736, 1.28, 5.423]], "O": [[3.164, 2.308, 3.241], [6.045, 6.194, 8.782], [2.746, 8.265, 9.097], [9.253, 0.345, 2.239], [8.484, 6.331, 7.106], [0.1, 4.622, 0.899], [10.081, 8.795, 6.755], [7.124, 1.843, 6.464], [5.215, 8.448, 9.341], [2.608, 9.188, 6.053], [7.316, 2.728, 9.42], [4.976, 3.875, 9.682], [8.155, 4.824, 4.788], [8.562, 5.099, 9.669], [6.239, 4.561, 1.42], [5.351, 3.961, 4.271], [3.717, 4.616, 7.509], [8.393, 1.972, 4.383], [8.486, 10.104, 8.912], [4.804, 2.641, 1.532], [4.268, 7.479, 7.392], [7.356, 7.762, 9.777], [6.399, 4.372, 7.05], [2.991, 1.785, 5.565], [6.141, 1.289, 3.363], [1.752, 6.473, 7.081], [0.334, 6.72, 4.853], [7.656, 10.059, 5.215], [6.681, 8.699, 2.75], [0.224, 4.25, 3.234], [0.527, 9.524, 9.91], [9.779, 2.112, 10.111], [2.774, 4.921, 4.922], [6.858, 8.836, 7.162], [5.241, 6.766, 0.858], [6.547, 6.31, 2.937], [5.861, 0.828, 9.131], [3.943, 9.861, 3.088], [0.612, 4.254, 5.875], [7.785, 7.526, 4.505], [1.813, 0.463, 1.717], [3.498, 7.373, 4.301], [1.199, 0.94, 7.915], [2.345, 2.832, 0.174], [2.81, 5.564, 9.809], [0.298, 6.62, 9.559], [5.334, 6.1, 5.594], [9.114, 3.313, 7.455], [2.656, 7.972, 1.52], [1.203, 8.953, 3.862], [5.495, 9.151, 5.254], [8.264, 3.044, 2.15], [3.669, 1.959, 8.253], [3.615, 0.484, 0.081], [4.298, 5.533, 2.463], [1.064, 1.624, 4.135], [1.761, 5.653, 2.382], [1.26, 3.708, 8.016], [4.056, 9.884, 7.944], [7.359, 0.957, 0.856]]}}, "run_times": ["melt and quench on the learned potential PET-MAD-S 1.6 (with VASP's single points, to correct its pressure), 6 runs (100 atoms): 5,980 to 6,864 s each on 4 vCPUs (AMD EPYC).", "r²SCAN+rVV10 relaxation in VASP, 6 runs (100 atoms): 182 to 390 s each on 16 vCPUs (AMD EPYC, Intel Xeon).", "r²SCAN response to a field in VASP, 4 runs (100 atoms): 573 to 1,222 s each on 16 vCPUs (AMD EPYC, Intel Xeon).", "r²SCAN+rVV10 force constants in VASP, 4 runs (100 atoms): 422 to 550 s each on 16 vCPUs (AMD EPYC).", "r²SCAN+rVV10 elastic constants in VASP, 6 runs (100 atoms): 522 to 1,308 s each on 16 vCPUs (AMD EPYC, Intel Xeon).", "HSE06 levels in VASP, 4 runs (100 atoms): 81 to 898 s each on 16 vCPUs (AMD EPYC, Intel Xeon).", "r²SCAN optical spectrum in VASP, 4 runs (100 atoms): 293 to 679 s each on 16 vCPUs (AMD EPYC)."]}